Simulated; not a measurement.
{"formula": "Ag2PS3", "space_group": "P2_12_12_1", "property": "refractive index and optical absorption", "method": {"name": "r²SCAN by independent particles, moved to HSE06's gap, without excitons, local fields, phonons or spin–orbit coupling", "program": "dft", "known_error": "In our tests on 54 crystals with direct gaps over 1.2 eV, it missed the refractive index measured below the gap by 3% on average, while Abbe numbers were about a quarter too high, and absorption near the edge was often only half the measured."}, "notes": ["Local fields, which are strong in a molecule or a molecular ion, would lower the index most along its bonds, and can halve the birefringence.", "The onsets share the error of HSE06's gap. In our tests on 80 compounds of Cu or Ag, HSE06 missed the measured gap by 0.35 eV on average, and was usually too narrow.", "The remaining notes are on the crystal's structure and ground state.", "r²SCAN puts Cu's and Ag's filled d levels too high, so such a compound's gap is typically 0.6 to 1.1 eV too narrow, and can close."], "structure": {"cell": {"a": 6.293, "b": 11.113, "c": 14.146}, "sites": [["Ag", "4a", -0.0275, 0.1884, 0.3877], ["Ag", "4a", 0.0849, 0.1438, 0.6091], ["Ag", "4a", 0.0944, 0.8768, 0.6363], ["Ag", "4a", 0.2108, 0.7934, 0.3769], ["P", "4a", 0.0692, 0.5025, 0.4581], ["P", "4a", 0.1124, 0.4702, 0.2984], ["S", "4a", 0.086, 0.166, 0.0341], ["S", "4a", 0.1056, 0.8628, 0.991], ["S", "4a", 0.139, 0.4868, 0.0156], ["S", "4a", 0.1809, 0.9685, 0.2606], ["S", "4a", 0.2164, 0.3845, 0.7511], ["S", "4a", 0.235, 0.6904, 0.7872]], "relaxed_in": "r²SCAN", "starting_structure": "a measured one from the Crystallography Open Database"}, "values": {"refractive_index_at_long_wavelengths": 2.57, "electronic_permittivity": 6.59, "refractive_index_at_589_nm": 2.75, "refractive_index_at_589_nm_by_polarisation": {"along a": 2.77, "along b": 2.81, "along c": 2.65}, "birefringence_at_long_wavelengths": 0.125, "birefringence_at_589_nm": 0.154, "abbe_number": null, "onset_of_direct_absorption_at_1_per_μm_eV": 2.84, "onset_above_band_gap_eV": 0.29, "onset_of_direct_absorption_at_10_per_μm_eV": 3.34, "direct_absorption_at_589_nm_per_μm": 0, "efficiency_of_an_ideal_solar_cell_0.5_μm_thick_by_direct_absorption_percent": 6.1}, "ground_state": {"method": "r²SCAN", "program": "dft", "energy_above_hull_meV_per_atom": 0, "magnetic_order": "none"}, "notes_on_the_results": {"notes": ["Every transition is moved up by 0.63 eV, which makes the least direct gap 2.58 eV, as in HSE06. The band gap in HSE06 is 2.55 eV, and without phonons nothing is absorbed between the two.", "The transition across r²SCAN's least direct gap, at Γ, is forbidden or nearly so: its Kane energy 2|p|²/m is under 0.01 eV. The first transition at that point whose mean Kane energy is 1 eV or more lies 1.22 eV higher.", "The polarisations' onsets lie close together: their spread, from where one reaches 1 per μm to where all do, is 0.03 eV.", "Up to 10 eV, the mean ε₂, smoothed by 0.1 eV, has peaks of 8.4 at 5.1 eV and 7.9 at 6.9 eV.", "The mean index rises by 0.1744 from 656 to 486 nm, for an Abbe number of 10.0, which doesn't count, since the crystal absorbs at or near those wavelengths.", "Sunlight (AM1.5G) offers 5.7 mA/cm² above the band gap of 2.55 eV, of which a film 500 nm thick on a mirror, with no reflection at its front, absorbs 3.0. With only the radiative loss of a perfect absorber with that gap, a film's efficiency would be 6.1%."]}, "run_times": {"this_property": ["HSE06 single point with band energies (48 atoms, 8 k-points, bands at 6 k-points): 1.9 min on 32 vCPUs (AMD EPYC).", "r²SCAN single point with independent-particle optics (48 atoms, 24 k-points, 12-point k-mesh for the optics, 432 bands, k·p interpolation between the k-points): 1.9 min on 16 vCPUs (AMD EPYC).", "r²SCAN single point with independent-particle optics (48 atoms, 24 k-points, 1 k-point for the optics, 77 empty bands): 76 s on 16 vCPUs (AMD EPYC).", "Together these used 1.9 vCPU-hours."]}}